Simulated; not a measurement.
{"formula": "TiSnSe3", "space_group": "P2_1/m", "property": "electric field gradients and quadrupole couplings", "method": {"name": "r²SCAN+rVV10", "program": "dft", "known_error": "In our tests on 74 crystals, 83 quadrupole couplings of various elements lay typically 10% from the measured ones, and within 25% four times in five, though small ones can be far off."}, "notes": ["The gradients are for atoms at rest. Vzz is the tensor's principal value of largest size. A coupling is the size of eQVzz/h, for the isotope's tabulated quadrupole moment Q (Stone, IAEA, INDC(NDS)-0833, 2021). A site's number counts its element's sites in the structure's order.", "Spin–orbit coupling is left out, which can move the gradients at and beside Sn. In our tests it moved some heavy elements' by next to nothing, and Bi's in Bi₂Se₃ by over half."], "caution": "Some of these results are doubtful; see the notes after them.", "values": {"sites": {"Ti": {"Vzz_1e21_V_per_m2": -1.14, "asymmetry": 0.12, "Vzz_axis": "at 56° to its shortest bond (to Se)", "isotope": "49Ti", "quadrupole_coupling_size_MHz": 6.78, "highest_NQR_line_MHz": 1.45}, "Sn": {"Vzz_1e21_V_per_m2": 7.36, "asymmetry": 0.88}, "Se1": {"Vzz_1e21_V_per_m2": 12.8, "asymmetry": 0.28}, "Se2": {"Vzz_1e21_V_per_m2": -13.2, "asymmetry": 0.6}, "Se3": {"Vzz_1e21_V_per_m2": 5.44, "asymmetry": 0.06}}}, "structure": {"cell": {"a": 7.116, "b": 3.721, "c": 9.228, "beta": 91.84}, "sites": [["Ti", "2e", 0.0683, 0.25, 0.1747], ["Sn", "2e", 0.4419, 0.25, 0.7952], ["Se", "2e", 0.0755, 0.25, 0.6765], ["Se", "2e", 0.3603, 0.25, 0.3457], ["Se", "2e", 0.7824, 0.25, 0.9893]], "relaxed_in": "r²SCAN+rVV10", "starting_structure": "a calculated one from the Alexandria database"}, "ground_state": {"method": "r²SCAN+rVV10", "program": "dft", "energy_above_hull_meV_per_atom": 81, "magnetic_order": "none", "kind_of_order_is_decided_in_this_method": false}, "notes_on_the_results": {"notes": ["At Sn, Se1, Se2 and Se3, a coarser mesh of k-points may change the gradient by up to a quarter, or by 0.04 × 10²¹ V/m² where it is small.", "Where the asymmetry is near 1, Vzz's sign and axis say little.", "The remaining notes are on the crystal's structure and ground state.", "Another structure of this formula, one from Alexandria in space group Pnma, lies 66 meV per atom below the crystal."]}, "run_times": {"this_property": ["r²SCAN+rVV10 single point with electric field gradients, 2 runs (10 atoms): 32 s (792 k-points) and 51 s (1,584 k-points) on 16 vCPUs (Intel Xeon)."]}}